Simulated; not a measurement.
{"formula": "AgI", "space_group": "P6_3mc", "property": "an insulator's gap by self-consistent GW, with excitons in the screening", "method": {"name": "QSGW with the vertex, starting from the crystal as relaxed in r²SCAN+rVV10", "program": "VASP 6.6.1; our DFT code", "as_run": ["QSGW with the vertex, by VASP on top of our DFT code's G₀W₀, on the structure that r²SCAN+rVV10 relaxed in our DFT code, without spin–orbit coupling or phonons. Starting from HSE06, the levels and orbitals are iterated in both G and the screening, first plainly and then with the attraction between electrons and holes in the screening."], "by_quantity": ["band gap, least direct gap: QSGW with the vertex"], "in_general": "Quasiparticle self-consistent GW, with a vertex that adds the attraction between electrons and holes to its screening, and so removes most of plain QSGW's excess. A like method missed measured gaps by 0.3 eV on average over 101 crystals (Großmann and colleagues, 2025). Spin–orbit coupling and phonons, which both narrow gaps, are left out. Our DFT code calculates the first step and VASP the further cycles. Our own scripts extrapolate the first step in plane waves and k-points, add the cycles' change, corrected for their coarse mesh, and interpolate onto denser bands.", "caveats": ["The vertex's step is from 18 k-points, with 18 filled bands and 30 empty ones. The numerical error is about ±0.21 eV, its largest part from the vertex's bands and cycles."]}, "notes": ["QSGW with the vertex, by VASP on top of our DFT code's G₀W₀, on the structure that r²SCAN+rVV10 relaxed in our DFT code, without spin–orbit coupling or phonons. Starting from HSE06, the levels and orbitals are iterated in both G and the screening, first plainly and then with the attraction between electrons and holes in the screening.", "The attraction between electrons and holes makes the electrons screen more strongly, and that is what narrows the gap.", "Spin–orbit coupling on I can narrow the gap by tenths of an eV or more where its p or d states form a band edge, above all a degenerate one."], "structure": {"cell": {"a": 4.605, "c": 7.538}, "sites": [["Ag", "2b", "1/3", "2/3", 0], ["I", "2b", "1/3", "2/3", 0.3742]], "relaxed_in": "r²SCAN+rVV10", "starting_structure": "a measured one from the Crystallography Open Database"}, "values": {"band_gap_by_QSGW_with_the_vertex_in_eV": 3.21, "least_direct_gap_by_QSGW_with_the_vertex_in_eV": 3.21}, "notes_on_the_results": {"notes": ["Band gap by QSGW with the vertex: 3.21 eV, direct, at Γ.", "Between the two edge states HSE06 gives a gap of 2.53 eV, one step of GW from it gives 3.14, QSGW gives 3.64 and QSGW with the vertex gives 3.21."], "on_the_method": {"uncertainty_of_the_calculation": {"band gap": "0.21 eV"}}}, "run_times": {"this_calculation": ["Our DFT code, G₀W₀@HSE06 quasiparticle energies with their ground state, 2 runs (4 atoms, 350 bands, 100 eV screening cutoff): 76 s (18 k-points) and 2.5 min (48 k-points) on 4 vCPUs (AMD EPYC).", "Our DFT code, G₀W₀@r²SCAN quasiparticle energies with their ground state, 3 runs (4 atoms, 4 k-points): from 5 s (350 bands, 100 eV screening cutoff) to 71 s (1,354 bands, 260 eV screening cutoff) on 4 vCPUs (AMD EPYC), summing to 95 s.", "Our DFT code, G₀W₀@r²SCAN quasiparticle energies with their ground state (4 atoms, 4 k-points, 2,551 bands, 400 eV screening cutoff): 2.4 min on 16 vCPUs (AMD EPYC).", "Our DFT code, r²SCAN+rVV10 single point with band energies (4 atoms, 75 k-points, bands at 10 k-points): 5 s on 4 vCPUs (AMD EPYC)."]}}